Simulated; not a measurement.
{"step": "cyclo[CH(SiI2)CHCHCHCH]* → (Cp)* + SiI2*", "abbreviations": {"Cp": "cyclopentadienyl, C5H5"}, "face": "tetragonal MoSi₂(110)", "about": "Part of a network of reactions for the thermal atomic layer deposition of MoSi2 on itself. The slab was cut from the crystal at rev-vdW-DF2's lattice (a = 3.215, c = 7.867 Å), and is 6.8 Å thick, with its lowest 50% of atoms held and Mo and Si outermost. In rev-vdW-DF2 its surface energy is 8% above that of the lowest face that was tried, (112), at chemical potentials midway between those of the film's equilibria with its two neighbouring solids. In rev-vdW-DF2's tests of this slab with Cl, CO and an adatom, a finer k-mesh than the energies' moved an energy of adsorption by up to 0.005 eV (0.2%), a wider cell (where the site was the same) by 0.007 eV (0.3%), and more held layers by 0.04 eV (2.1%), where the percentages are of those energies' mean size. The film is taken to be this form of the crystal, though it may grow in another, or be amorphous.", "method": "Plane-wave PAW DFT in our DFT code. rev-vdW-DF2 made the structures and vibrations, from starts that learned potentials proposed, and r²SCAN+rVV10, optB88-vdW and RPBE are single points on those structures. optB88-vdW is close kin to rev-vdW-DF2, so their agreement shows little, and RPBE has no dispersion, so it binds large fragments too weakly. A star marks what is adsorbed. Each fragment is alone in its cell on a clean face, where a film that grows is crowded and rough. Energies are electronic, with no zero-point energy unless they say so. The slab is Mo28Si56, with its lowest 42 atoms held, in a cell of 1.25 nm² by 25 Å, with a dipole correction. Its k-mesh is 2×2 shifted for structures and 3×3 for energies, which are extrapolated from a Gaussian smearing of 0.2 eV. Each energy had a search for lower electronic states. rev-vdW-DF2's also tested for a magnet, and the other methods have spin only where it found one. Wavenumbers are with the slab held still, so by the reduced mass the stretch of a bond to one of its atoms is too low, by up to about half where that atom is much the lighter. Reactants and products are each at their lowest found, and apart, from runs that aren't among those timed here. Atoms count as bonded within 1.22 times the sum of their covalent radii plus 0.1 Å, and hollows of different stacking aren't told apart.", "search": "The learned potential PET-MAD began 18 scans and 40 guesses with the bonds half made, and refined the lowest, which it also tried at 24 other places. Another learned potential climbed from 32 copies of the lowest tops. DFT tried 4 of the lowest paths, and a lower one may exist. Moves between sites and conformers are taken to be faster than the step. One calculator jumped between all these structures, which is the likely cause of any warning on its trajectory's energy.", "known_errors": ["Against 15 barriers of small molecules on Ru, Rh, Ir and NiAl, derived from measurements (three are those of functionals that match molecular beams, one of them RPBE), the mean absolute error was 0.41 eV (46% of the mean size) in rev-vdW-DF2, 0.50 (55%) in r²SCAN+rVV10, 0.35 (39%) in optB88-vdW and 0.16 (18%) in RPBE. On average rev-vdW-DF2 put the 7 from the gas 0.56 eV (77%) too low, the 5 splittings on the surface 0.29 eV (31%) too low and the 3 recombinations 0.28 eV (22%) too high. In rev-vdW-DF2, 29 differences between them of over 0.2 eV (0.87 on average) were 58% off, and 86% had the right sign. So rev-vdW-DF2 missed our pass mark (0.2 eV and 25%, with differences under 50% off and 85% right in sign). RPBE met it. Trends between faces are barely tested. No measured case had a halogen, a precursor or a large ligand, or was on Mo or a silicide.", "A random 162 steps were searched again on PET-MAD alone, about three times as hard and from another seed. In rev-vdW-DF2 its top was over 0.1 eV lower (about 14% of a typical barrier) in 24, and that much higher in 11. Only 10 of the lower ones were converged saddles that lead to the products, and those were at most 0.5 eV lower.", "As a test of the program alone, VASP made r²SCAN+rVV10 single points on the same structures for 1099 steps of smaller fragments without spin. Its barriers differed from our DFT code's by a mean 0.004 eV (0.6% of their mean size), and by at most 0.03."], "outcome": "The top is a saddle that was converged on DFT's forces, with a negative curvature along its mode. DFT relaxations from its two sides gave the structures before and after it. Those could stop at 0.05 eV/Å, so either may be a shelf and no true minimum.", "top_above_the_reactants_eV": {"rev-vdW-DF2": 0.88, "r²SCAN+rVV10": 1.07, "optB88-vdW": 0.87, "RPBE": 1.01, "range": "0.20 eV, 21% of their mean size (0.20 eV without RPBE)"}, "reaction_energy_eV": {"rev-vdW-DF2": 0.3, "r²SCAN+rVV10": 0.5, "optB88-vdW": 0.34, "RPBE": 0.46, "range": "0.20 eV, 50% of their mean size (0.20 eV without RPBE)", "signs": "agree"}, "rates": {"about": "By transition-state theory, at kT/h over the highest in free energy of the top and the two sides, with no tunnelling, diffusion or count of equivalent paths. Where two fragments meet, a constant is per site, and is to be multiplied by both coverages. The adsorbate's atoms vibrate harmonically on a rigid slab, with imaginary modes and those under 50 cm⁻¹ raised to that, which understates the entropy of what is loosely bound.", "°C": [200, 300, 400], "forward": {"rev-vdW-DF2_zero_point_change_to_the_top_eV": -0.04, "rev-vdW-DF2_prefactor_over_the_top_at_300_°C_per_s": "3.8e+13", "log10_rate_constant_per_s": {"rev-vdW-DF2": [4.6, 6.3, 7.4], "r²SCAN+rVV10": [2.5, 4.5, 6.0], "optB88-vdW": [4.7, 6.3, 7.5], "RPBE": [3.2, 5.1, 6.4], "range": [2.2, 1.8, 1.5], "range_without_RPBE": [2.2, 1.8, 1.5]}}, "backward": {"rev-vdW-DF2_zero_point_change_to_the_top_eV": -0.03, "rev-vdW-DF2_prefactor_over_the_top_at_300_°C_per_s": "1.2e+13", "log10_rate_constant_per_s": {"rev-vdW-DF2": [7.2, 8.3, 9.0], "r²SCAN+rVV10": [7.3, 8.3, 9.1], "optB88-vdW": [7.7, 8.7, 9.4], "RPBE": [7.5, 8.5, 9.2], "range": [0.5, 0.4, 0.4], "range_without_RPBE": [0.5, 0.4, 0.4]}}}, "in_rev-vdW-DF2": {"apart": {"cyclo[CH(SiI2)CHCHCHCH]*": "I to 1 Mo; Si to 1 Mo and 1 Si; C to 1 Mo (×2); C to 1 Si (×2)", "(Cp)*": "C to 1 Mo (×3); C to 1 Si (×2)", "SiI2*": "I to 1 Mo (×2); Si to 1 Mo and 1 Si"}, "along_the_path": {"before": {"eV_against_the_top_on_the_structures_mesh": -0.45, "parting_Si2–C4_Å": 2.0, "bonded": "I to 1 Mo (×2); Si to 2 Mo and 2 Si; C to 1 Si; C to 1 Mo (×3)"}, "top": {"eV_against_the_top_on_the_structures_mesh": 0.0, "parting_Si2–C4_Å": 2.73, "bonded": "I to 1 Mo (×2); Si to 2 Mo and 2 Si; C to 1 Si; C to 1 Mo and 1 Si; C to 1 Mo"}, "after": {"eV_against_the_top_on_the_structures_mesh": -0.23, "parting_Si2–C4_Å": 3.63, "bonded": "I to 1 Mo and 1 Si; Si to 2 Mo and 2 Si; I to 1 Mo; C to 1 Mo and 1 Si (×2); H to 1 Mo; C to 1 Mo"}}, "at_the_top": {"bonds_to_the_slab_Å": {"I1–Mo(s)": [2.9], "Si2–Si(s)": [2.31, 2.35], "Si2–Mo(s)": [2.94, 3.0], "I3–Mo(s)": [2.87], "C6–Si(s)": [2.01], "C8–Si(s)": [2.27], "C8–Mo(s)": [2.45], "C10–Mo(s)": [2.31]}, "own_bonds_Å": {"I1–Si2": 3.08, "Si2–I3": 3.06, "C4–C6": 1.48, "C6–C8": 1.53, "C8–C10": 1.46, "C4–C12": 1.4, "C10–C12": 1.43}, "bader_charge_e": -1.47, "bader_charges_e": {"I1": -0.39, "Si2": 0.2, "I3": -0.41, "C4": -0.09, "C6": -0.48, "C8": -0.36, "C10": -0.17, "C12": -0.04}, "work_function_eV": {"clean": 4.45, "with_it": 4.6}, "d_band_centre_of_the_bonded_atoms_when_clean_eV": -0.11, "largest_move_of_a_slab_atom_Å": 0.44, "wavenumbers_cm-1": "29i 27 32 37 58 99 102 105 127 190 199 242 292 299 341 546 606 685 719 777 787 846 873 897 920 963 1020 1046 1054 1166 1207 1280 1349 1401 2915 2976 3078 3095 3119", "structure_Å": "I1 0.00 0.00 2.68; Si2 -0.13 2.97 1.85; I3 0.41 5.84 2.77; C4 -2.62 2.64 2.92; H5 -1.83 2.36 3.62; C6 -3.52 1.65 2.28; H7 -3.69 0.74 2.87; C8 -4.75 2.48 1.91; H9 -5.74 2.10 2.23; C10 -4.47 3.87 2.26; H11 -5.25 4.60 2.52; C12 -3.17 3.92 2.83; H13 -2.70 4.83 3.22; Mo(s) -0.53 0.78 -0.06; Si(s) 1.27 2.77 0.03; Si(s) -1.55 3.22 -0.01; Mo(s) 0.24 5.27 -0.04; Si(s) -3.08 1.16 0.39; Si(s) -5.69 1.75 -0.03; Mo(s) -4.08 3.83 -0.02"}}, "run_times": ["a search for a fragment's poses with the learned potential PET-MAD (97 atoms): 845 s on 16 vCPUs (AMD EPYC).", "a search for a step's saddles with the learned potential PET-MAD (97 atoms): 1,897 s on 16 vCPUs (Intel Xeon).", "rev-vdW-DF2 search for a saddle and its ends in our DFT code, with the learned potential PET-MAD choosing the steps, 2 runs (97 atoms): 420 to 1,846 s each on 16 vCPUs (AMD EPYC, Intel Xeon).", "rev-vdW-DF2 relaxation of a slab in our DFT code (84 atoms): 23 s on 16 vCPUs (AMD EPYC).", "rev-vdW-DF2 single point on a slab in our DFT code, with a search for lower electronic states, 3 runs (84 to 97 atoms): 23 to 535 s each on 16 vCPUs (AMD EPYC, Intel Xeon).", "r²SCAN+rVV10 single point on a slab in our DFT code, with a search for lower electronic states, 2 runs (84 to 97 atoms): 89 to 163 s each on 16 vCPUs (AMD EPYC).", "optB88-vdW single point on a slab in our DFT code, with a search for lower electronic states, 2 runs (84 to 97 atoms): 34 to 55 s each on 16 vCPUs (AMD EPYC).", "RPBE single point on a slab in our DFT code, with a search for lower electronic states, 2 runs (84 to 97 atoms): 37 to 43 s each on 16 vCPUs (AMD EPYC).", "searches for saddles and their ends with a learned potential, and not DFT (97 atoms): 23 s on one shared H100.", "rev-vdW-DF2 force constants of an adsorbate by finite differences in our DFT code, 3 runs (97 atoms): 411 to 884 s each on 16 vCPUs (AMD EPYC, Intel Xeon)."]}